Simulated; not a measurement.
{"film": "amorphous HfSiO₄", "guest": "Os", "method": "Plane-wave PAW DFT in our DFT code, at Γ, in fixed periodic cells with one added atom of the guest. Many starts were proposed by a learned potential, and r²SCAN found every structure here, with a cutoff of 330 eV, coarse grids and a held total spin. Energies are single points at those structures, with a free spin and the program's search for lower electronic states, in r²SCAN, r²SCAN+rVV10 and PBEsol at 570 eV, and in HSE06 and DD-PBE0 at 510 eV. (The cutoffs are smooth, and the program's warnings quote their upper ends, 10% higher.) Another method may prefer another site, spin or path than r²SCAN's. DD-PBE0 is PBE0 with 1/ε∞ of exact exchange, here 0.33. A full shell with a wide gap was tested for a magnetic state only in r²SCAN. There is no spin–orbit coupling, and no thermal or zero-point term. A cell's highest filled and lowest empty Kohn–Sham levels are given where they lie at the guest, shifted for its images, which can put them outside the gap.", "cells": "The film is modelled by 6 periodic cells, with no surface, which were chosen from 8 for a low energy, a wide gap and few dangling bonds. First the learned potential PET-MAD-S 1.6 quenched them from the melt at a median rate of about 70 K/ps, with springs to keep hot anions from pairing. r²SCAN, in an earlier build of our DFT code, then aged each by keeping whichever of over 100 local disturbances lowered it, and r²SCAN+rVV10 relaxed it to zero stress. This record uses 3 of them.", "check_against_measurements": "We found no measured energy of solution or charge level to check these against. Ten ions' bonds in silica, two silicate glasses and As₂Se₃ were a mean of 3.7% from those in X-ray absorption, and mostly too long, which missed our mark of 3%. The measured ions have compensating charges nearby, which these lack, and six are in a glass of another composition.", "known_errors": "Cells scatter by a median 0.14 eV, and in 10 trials another seed's first search moved the stablest energy by a mean of 0.15 eV (each about 6% of a typical one), and at worst by 0.65 eV. In cells four times as large, 9 energies at charge +1 moved by a mean of 0.02 eV (about 1%), 16 at +2 by 0.10 eV (2%), and 10 at higher charges by 0.25 eV (5%), and at worst by 0.53 eV. About a tenth of charged sites have a potential that is centred away from the guest, and can be further off. VASP's r²SCAN, at the same structures, differed from 21 energies of solution by a mean of 0.04 eV (1.5%). A search twice as hard found a site over 0.1 eV lower for 16 of 81 charges, and ended that much higher for 3. Real films have rarer and deeper sites, and other defects, than a few small cells do, and their density may differ.", "film_alone": {"atoms_in_a_cell": {"Hf": 18, "O": 72, "Si": 18}, "density_g_per_cm3": 5.52, "r²SCAN_permittivity_at_Γ_as_a_median_of_three_cells": {"static": 8.7, "optical": 3.03}, "gap_at_Γ_eV": {"r²SCAN": 4.81, "r²SCAN+rVV10": 4.77, "PBEsol": 4.25, "HSE06": 5.96, "DD-PBE0": 7.52}}, "definitions": "An energy of solution is that of moving one atom from its own crystal (hcp Os, relaxed in each semilocal method on a dense mesh), or from the vacuum, to the lowest site found in a cell. Any electrons go to or from the middle of that method's gap. A real contact sets another Fermi level, and each eV higher adds the charge × 1 eV, so a negative energy needn't mean that the metal dissolves. A charge is the whole cell's, and needn't be the guest's oxidation state. Its images are corrected by Kumagai and Oba's scheme. Charges from −1 to +4 were tried. A learned potential relaxed over 100 starts in a cell, in its voids and its bonds, and at each charge r²SCAN relaxed the lowest few and some others. In cell 1 r²SCAN also started from low sites found there for Ga, Co and Ir. In cell 2 r²SCAN also started from low sites found there for Au and Ge. In cell 3 r²SCAN also started from low sites found there for Ni, Ta and Mg. The guest replaces no atom, so a slow reaction with the film could end lower. A charge has values only if r²SCAN leaves no loose electron, hole or spin in the film in at least half of the cells, though the film's own bonds may take up or give a pair of electrons. A level under 0 or over the gap lies in a band. Two of the film's atoms count as bonded up to 0.33 Å over their covalent radii's sum, unless both are Si, Ge, B or P and they share two or more N, O or C neighbours. A bond is listed as broken or made only if their distance also changes by over 0.5 Å, and a metal's contacts with metals, Si or Ge aren't listed.", "stablest_charge_at_mid-gap": {"r²SCAN": "+1", "r²SCAN+rVV10": "+1", "PBEsol": "+1", "HSE06": "+2", "DD-PBE0": "+2"}, "its_mean_energy_of_solution_eV": {"from_its_crystal": {"r²SCAN": 4.41, "r²SCAN+rVV10": 4.38, "PBEsol": 4.82}, "from_the_free_atom": {"r²SCAN": -3.68, "r²SCAN+rVV10": -4.18, "PBEsol": -4.64, "HSE06": -3.33, "DD-PBE0": -3.44}}, "references'_moments_μB": {"the_free_atom": 4.0}, "mean_charge_levels_over_the_valence_edge_eV": {"r²SCAN": {"+4/+3": 0.79, "+3/+2": 1.54, "+2/+1": 2.16, "+1/0": 2.81, "0/−1": 3.05}, "r²SCAN+rVV10": {"+4/+3": 0.78, "+3/+2": 1.56, "+2/+1": 2.14, "+1/0": 2.78, "0/−1": 3.04}, "PBEsol": {"+4/+3": 0.82, "+3/+2": 1.41, "+2/+1": 1.66, "+1/0": 2.5, "0/−1": 2.55}, "HSE06": {"+4/+3": 1.62, "+3/+2": 2.26, "+2/+1": 3.01, "+1/0": 3.69, "0/−1": 3.92}, "DD-PBE0": {"+4/+3": 2.45, "+3/+2": 3.12, "+2/+1": 3.96, "+1/0": 4.61, "0/−1": 4.88}}, "methods_agree_on": {"the_stablest_charge": false, "the_sign_from_its_crystal": true, "the_sign_from_the_free_atom": true}, "by_charge": {"−1": {"mean_from_its_crystal_eV": {"r²SCAN": 5.45, "r²SCAN+rVV10": 5.42, "PBEsol": 5.63}, "mean_from_the_free_atom_eV": {"r²SCAN": -2.63, "r²SCAN+rVV10": -3.14, "PBEsol": -3.83, "HSE06": -1.65, "DD-PBE0": -1.27}, "r²SCAN_lowest_sites": {"cell 1": {"from_its_crystal_eV": 5.67, "charge_correction_in_that_eV": 0.09, "film's_bonds_changed": {"broken": {"Hf–O": 3, "Si–O": 2}, "made": {"Hf–O": 2}}, "neighbours_Å": "O 1.96, O 2.15, O 2.28, Si 2.35, Hf 2.64", "guest's_Bader_charge_e": -0.3, "cell's_moment_μB": 1.0, "guest's_Hirshfeld_moment_μB": 0.66, "highest_filled_level": {"over_the_film's_valence_edge_eV": 2.29, "share_on_the_guest": 0.6}, "lowest_empty_level": {"over_the_film's_valence_edge_eV": 3.24, "share_on_the_guest": 0.51}, "atoms_within_3.6_Å_of_the_guest_xyz": "O -0.71 0.66 1.71; O 0.38 -0.79 -1.96; O 1.84 -1.34 0.01; Si -1.49 1.80 -0.27; Hf -1.40 -1.75 -1.40; Hf -1.48 -1.32 2.00; Si 1.88 -1.42 -1.62; O 0.07 -2.75 1.47; Hf 1.72 -1.56 2.11; Hf 0.44 2.31 2.12; O -0.72 3.07 0.49; O 2.00 0.67 2.56; O -3.09 -0.25 -1.22; O -1.87 2.01 -1.88; O -2.55 -2.28 0.25; O 3.21 1.24 -0.21; O -0.24 -3.33 -1.05; O 0.05 -1.10 3.34"}, "cell 2": {"from_its_crystal_eV": 4.78, "charge_correction_in_that_eV": 0.09, "film's_bonds_changed": {"broken": {"Hf–O": 5}, "made": {"Hf–O": 2}}, "neighbours_Å": "O 1.89, O 2.07, Hf 2.59, Hf 2.89", "guest's_Bader_charge_e": -0.23, "cell's_moment_μB": 1.0, "guest's_Hirshfeld_moment_μB": 0.69, "highest_filled_level": {"over_the_film's_valence_edge_eV": 2.15, "share_on_the_guest": 0.49}, "lowest_empty_level": {"over_the_film's_valence_edge_eV": 3.51, "share_on_the_guest": 0.49}, "atoms_within_3.6_Å_of_the_guest_xyz": "O -1.14 -1.36 -0.66; O 1.16 1.33 1.09; Hf 0.64 0.61 -2.43; Hf 2.72 0.41 0.31; Hf -0.61 2.27 1.57; Hf -2.35 1.44 -0.89; O -1.80 -1.06 2.18; O 2.47 -1.74 0.37; Hf -2.63 -1.69 0.53; O 2.67 0.43 -1.73; O -1.04 3.04 -0.29; O -1.08 1.81 -2.54; O -2.62 1.79 1.20; O -0.74 1.21 3.23"}, "cell 3": {"from_its_crystal_eV": 5.92, "charge_correction_in_that_eV": 0.14, "film's_bonds_changed": {"broken": {"Hf–O": 1}}, "neighbours_Å": "O 2.03, O 2.09, Hf 2.68", "guest's_Bader_charge_e": -0.19, "cell's_moment_μB": 1.0, "guest's_Hirshfeld_moment_μB": 0.95, "highest_filled_level": {"over_the_film's_valence_edge_eV": 2.9, "share_on_the_guest": 0.66}, "lowest_empty_level": {"over_the_film's_valence_edge_eV": 4.31, "share_on_the_guest": 0.68}, "atoms_within_3.6_Å_of_the_guest_xyz": "O -1.65 -1.09 -0.44; O 1.91 0.84 -0.15; Hf 0.69 2.44 -0.85; Hf -2.24 0.74 -1.52; O -0.63 -0.17 -2.75; Hf -2.69 -0.53 1.26; Hf -0.75 -2.17 -1.99; O 2.55 -1.71 0.34; Si 3.07 -0.22 0.38; O -0.05 -3.14 -0.14; O 1.30 -2.07 -2.15; O -1.01 2.42 -1.94; O -3.39 0.82 0.08; O 0.55 -1.07 3.36"}}}, "0": {"mean_from_its_crystal_eV": {"r²SCAN": 4.81, "r²SCAN+rVV10": 4.77, "PBEsol": 5.2}, "mean_from_the_free_atom_eV": {"r²SCAN": -3.28, "r²SCAN+rVV10": -3.79, "PBEsol": -4.26, "HSE06": -2.59, "DD-PBE0": -2.39}, "r²SCAN_lowest_sites": {"cell 1": {"from_its_crystal_eV": 4.76, "film's_bonds_changed": {"broken": {"Hf–O": 2, "Si–O": 1}, "made": {"Hf–O": 5}}, "neighbours_Å": "O 2.09, O 2.12, O 2.16, O 2.31, Hf 2.67", "guest's_Bader_charge_e": 0.26, "cell's_moment_μB": 0, "highest_filled_level": {"over_the_film's_valence_edge_eV": 2.12, "share_on_the_guest": 0.69}, "lowest_empty_level": {"over_the_film's_valence_edge_eV": 4.6, "share_on_the_guest": 0.37}, "atoms_within_3.6_Å_of_the_guest_xyz": "O 0.87 -1.86 -0.35; O -2.02 -0.64 0.06; O 2.02 0.63 -0.45; O -1.41 1.80 0.35; Hf -0.20 1.65 2.10; Hf 0.66 -1.95 1.80; Si -2.62 0.89 -0.32; Si 0.78 -1.99 -1.99; O -0.75 -1.60 -2.39; Hf 2.77 0.35 1.41; O 1.29 0.31 2.89; Si 2.39 0.48 -2.04; O 1.80 -0.90 -2.60; O -1.09 -1.25 2.88; O 1.41 2.58 1.56; O -2.72 1.10 -1.94; O -1.01 -3.18 1.20"}, "cell 2": {"from_its_crystal_eV": 4.66, "film's_bonds_changed": "none", "neighbours_Å": "O 1.91, O 2.02, Hf 3.05", "guest's_Bader_charge_e": 0.29, "cell's_moment_μB": 2.0, "guest's_Hirshfeld_moment_μB": 1.66, "highest_filled_level": {"over_the_film's_valence_edge_eV": 1.82, "share_on_the_guest": 0.71}, "lowest_empty_level": {"over_the_film's_valence_edge_eV": 3.42, "share_on_the_guest": 0.59}, "atoms_within_3.6_Å_of_the_guest_xyz": "O 0.42 0.56 -1.77; O -1.02 -0.37 1.70; Hf -1.46 1.73 -1.45; Hf -2.46 -1.10 0.33; O 1.97 1.96 0.66; Hf 0.19 2.88 1.00; O -2.98 0.61 -0.60; O -1.88 2.49 0.53; O 3.02 -0.95 -0.25; Si -0.88 0.62 3.01; O -1.70 -2.89 0.00; O -0.07 1.96 2.75; O 0.73 -3.20 -0.89; O -0.10 3.30 -0.95"}, "cell 3": {"from_its_crystal_eV": 5.0, "film's_bonds_changed": {"broken": {"Hf–O": 1, "Si–O": 1}, "made": {"Hf–O": 1}}, "neighbours_Å": "O 1.84, O 2.14, Si 2.27", "guest's_Bader_charge_e": -0.06, "cell's_moment_μB": 2.0, "guest's_Hirshfeld_moment_μB": 1.55, "highest_filled_level": {"over_the_film's_valence_edge_eV": 2.81, "share_on_the_guest": 0.81}, "lowest_empty_level": {"over_the_film's_valence_edge_eV": 4.4, "share_on_the_guest": 0.62}, "atoms_within_3.6_Å_of_the_guest_xyz": "O -0.47 -1.47 -1.01; O 0.70 1.64 1.19; Si -1.87 -0.44 1.21; O 1.37 0.50 -2.45; Hf -0.56 -3.04 0.26; O -1.92 0.37 2.63; Si 1.66 1.34 2.50; O -3.28 0.06 0.48; O -2.19 -2.04 1.49; O 1.24 0.04 3.30"}}}, "+1": {"mean_from_its_crystal_eV": {"r²SCAN": 4.41, "r²SCAN+rVV10": 4.38, "PBEsol": 4.82}, "mean_from_the_free_atom_eV": {"r²SCAN": -3.68, "r²SCAN+rVV10": -4.18, "PBEsol": -4.64, "HSE06": -3.3, "DD-PBE0": -3.24}, "r²SCAN_lowest_sites": {"cell 1": {"from_its_crystal_eV": 3.96, "charge_correction_in_that_eV": 0.14, "film's_bonds_changed": {"broken": {"Hf–O": 5, "Si–O": 2}, "made": {"Hf–O": 4}}, "neighbours_Å": "O 1.99, O 1.99, O 2.19, Si 2.23, O 2.24", "guest's_Bader_charge_e": 0.57, "cell's_moment_μB": 1.0, "guest's_Hirshfeld_moment_μB": 0.83, "highest_filled_level": {"over_the_film's_valence_edge_eV": 2.35, "share_on_the_guest": 0.66}, "lowest_empty_level": {"over_the_film's_valence_edge_eV": 3.75, "share_on_the_guest": 0.69}, "atoms_within_3.6_Å_of_the_guest_xyz": "O -1.50 0.80 1.04; O 0.19 1.75 -0.93; O 1.41 -1.11 -1.26; Si 1.35 0.03 1.78; O -0.07 -2.18 0.49; O 2.48 -1.24 1.43; Si -1.65 2.24 1.73; O 0.64 -0.36 3.21; Hf 1.95 -2.67 -0.02; O -3.02 -1.20 -0.79; Si -0.17 3.29 -0.62; Si 2.61 -0.40 -2.11; O 2.38 1.26 2.13; O -0.43 -0.58 -3.45; Si -1.20 -3.17 1.16"}, "cell 2": {"from_its_crystal_eV": 4.57, "charge_correction_in_that_eV": 0.15, "film's_bonds_changed": {"made": {"Hf–O": 2}}, "neighbours_Å": "O 2.00, O 2.00, O 2.12, O 2.20, Hf 2.58", "guest's_Bader_charge_e": 0.7, "cell's_moment_μB": 1.0, "guest's_Hirshfeld_moment_μB": 0.79, "highest_filled_level": {"over_the_film's_valence_edge_eV": 1.75, "share_on_the_guest": 0.64}, "lowest_empty_level": {"over_the_film's_valence_edge_eV": 3.0, "share_on_the_guest": 0.63}, "atoms_within_3.6_Å_of_the_guest_xyz": "O -0.21 -0.16 -1.98; O 1.21 1.59 -0.09; O -1.40 -1.22 1.01; O -0.32 0.86 2.00; Hf -0.63 2.43 0.61; Hf 2.68 0.33 -0.56; Si -1.33 -0.33 2.41; Hf -2.05 1.04 -1.82; O -2.58 1.73 0.24; O 2.49 -1.85 -0.61; O -0.98 2.82 -1.31; O -3.20 -0.43 -0.99"}, "cell 3": {"from_its_crystal_eV": 4.7, "charge_correction_in_that_eV": 0.17, "film's_bonds_changed": {"broken": {"Hf–O": 1, "Si–O": 1}, "made": {"Hf–O": 1}}, "neighbours_Å": "O 1.83, O 2.07, Si 2.35", "guest's_Bader_charge_e": 0.53, "cell's_moment_μB": 3.0, "guest's_Hirshfeld_moment_μB": 2.37, "highest_filled_level": {"over_the_film's_valence_edge_eV": 1.09, "share_on_the_guest": 0.57}, "lowest_empty_level": {"over_the_film's_valence_edge_eV": 2.72, "share_on_the_guest": 0.79}, "atoms_within_3.6_Å_of_the_guest_xyz": "O -0.28 -1.63 -0.79; O 0.60 1.64 1.12; Si -2.01 -0.50 1.09; O 1.15 0.50 -2.41; Si 1.55 1.34 2.46; O -2.06 0.29 2.52; O -2.25 -2.11 1.28; O 1.09 0.00 3.16; O -3.38 0.02 0.34; Hf -0.70 -3.35 0.22; Si 2.75 0.35 -2.19"}}}, "+2": {"mean_from_its_crystal_eV": {"r²SCAN": 4.65, "r²SCAN+rVV10": 4.63, "PBEsol": 5.28}, "mean_from_the_free_atom_eV": {"r²SCAN": -3.44, "r²SCAN+rVV10": -3.94, "PBEsol": -4.18, "HSE06": -3.33, "DD-PBE0": -3.44}, "r²SCAN_lowest_sites": {"cell 1": {"from_its_crystal_eV": 3.97, "charge_correction_in_that_eV": 0.64, "film's_bonds_changed": {"broken": {"Hf–O": 5, "Si–O": 2}, "made": {"Hf–O": 4}}, "neighbours_Å": "O 1.92, O 1.97, O 2.07, O 2.18, Si 2.34", "guest's_Bader_charge_e": 1.04, "cell's_moment_μB": 2.0, "guest's_Hirshfeld_moment_μB": 1.52, "highest_filled_level": {"over_the_film's_valence_edge_eV": 1.24, "share_on_the_guest": 0.64}, "lowest_empty_level": {"over_the_film's_valence_edge_eV": 2.3, "share_on_the_guest": 0.66}, "atoms_within_3.6_Å_of_the_guest_xyz": "O -1.30 0.79 1.17; O 0.14 1.75 -0.90; O 1.37 -1.00 -1.19; O -0.05 -2.12 0.51; Si 1.39 0.03 1.88; O 2.46 -1.18 1.42; Si -1.62 2.27 1.78; O 0.60 -0.36 3.24; O -3.01 -1.15 -0.78; Hf 1.99 -2.69 -0.04; Si 2.60 -0.33 -2.09; Si -0.18 3.31 -0.60; O 2.30 1.33 2.16; O -0.46 -0.55 -3.40; Si -1.19 -3.12 1.17"}, "cell 2": {"from_its_crystal_eV": 4.98, "charge_correction_in_that_eV": 0.75, "film's_bonds_changed": {"broken": {"Hf–O": 1}}, "neighbours_Å": "O 2.05, O 2.05, O 2.11, O 2.20", "guest's_Bader_charge_e": 1.17, "cell's_moment_μB": 2.0, "guest's_Hirshfeld_moment_μB": 1.73, "highest_filled_level": {"over_the_film's_valence_edge_eV": 1.5, "share_on_the_guest": 0.73}, "lowest_empty_level": {"over_the_film's_valence_edge_eV": 2.49, "share_on_the_guest": 0.77}, "atoms_within_3.6_Å_of_the_guest_xyz": "O -1.74 -0.73 0.78; O -1.21 1.42 -0.85; O 1.58 0.83 -1.12; O 1.39 -1.30 1.10; O -0.18 0.31 -3.04; Si -1.43 1.21 -2.47; Hf -3.09 0.74 -0.13; Si 2.76 1.61 -0.27; O 3.10 0.71 1.04; Si 0.87 -2.82 1.59; O -1.51 -2.66 -1.53; Si 3.02 -0.85 1.38; O -2.61 0.08 -2.47"}, "cell 3": {"from_its_crystal_eV": 5.0, "charge_correction_in_that_eV": 0.71, "film's_bonds_changed": {"broken": {"Hf–O": 1}, "made": {"Hf–O": 1}}, "neighbours_Å": "O 2.02, O 2.06, O 2.09, O 2.18", "guest's_Bader_charge_e": 1.17, "cell's_moment_μB": 2.0, "guest's_Hirshfeld_moment_μB": 1.71, "highest_filled_level": {"over_the_film's_valence_edge_eV": 1.46, "share_on_the_guest": 0.75}, "lowest_empty_level": {"over_the_film's_valence_edge_eV": 2.82, "share_on_the_guest": 0.77}, "atoms_within_3.6_Å_of_the_guest_xyz": "O -0.19 1.04 1.72; O -1.58 -1.21 0.54; O 0.36 -0.41 -2.02; O 2.06 0.58 -0.44; Si 1.99 -0.48 -1.73; Si 0.75 0.71 3.04; O 2.46 -1.95 -1.35; Si -2.96 -1.07 1.46; Hf -0.60 0.92 -3.34"}}}, "+3": {"mean_from_its_crystal_eV": {"r²SCAN": 5.51, "r²SCAN+rVV10": 5.45, "PBEsol": 6.0}, "mean_from_the_free_atom_eV": {"r²SCAN": -2.57, "r²SCAN+rVV10": -3.11, "PBEsol": -3.47, "HSE06": -2.61, "DD-PBE0": -2.79}, "r²SCAN_lowest_sites": {"cell 1": {"from_its_crystal_eV": 5.16, "charge_correction_in_that_eV": 1.52, "film's_bonds_changed": {"broken": {"Hf–O": 4, "Si–O": 2}, "made": {"Hf–O": 4}}, "neighbours_Å": "O 1.90, O 1.90, O 2.05, O 2.05, Si 2.46", "guest's_Bader_charge_e": 1.45, "cell's_moment_μB": 3.0, "guest's_Hirshfeld_moment_μB": 2.1, "highest_filled_level": {"over_the_film's_valence_edge_eV": -0.55, "share_on_the_guest": 0.45}, "lowest_empty_level": {"over_the_film's_valence_edge_eV": 1.06, "share_on_the_guest": 0.63}, "atoms_within_3.6_Å_of_the_guest_xyz": "O 0.23 1.71 -0.80; O -1.25 0.76 1.22; O 1.40 -0.94 -1.16; O -0.08 -1.98 0.54; Si 1.49 0.04 1.96; O 2.51 -1.15 1.43; O -2.96 -1.12 -0.75; Si -1.58 2.27 1.83; O 0.63 -0.35 3.25; Si -0.13 3.33 -0.57; Si 2.64 -0.29 -2.08; Hf 2.08 -2.69 -0.06; O 2.30 1.40 2.13; O -0.41 -0.53 -3.37; Si -1.17 -3.08 1.19; O -0.91 3.35 0.83"}, "cell 2": {"from_its_crystal_eV": 5.66, "charge_correction_in_that_eV": 1.41, "film's_bonds_changed": {"broken": {"Hf–O": 3}, "made": {"Hf–O": 2}}, "neighbours_Å": "O 1.92, O 1.97, O 2.06, O 2.15", "guest's_Bader_charge_e": 1.66, "cell's_moment_μB": 3.0, "guest's_Hirshfeld_moment_μB": 2.38, "highest_filled_level": {"over_the_film's_valence_edge_eV": 0.05, "share_on_the_guest": 0.82}, "lowest_empty_level": {"over_the_film's_valence_edge_eV": 1.51, "share_on_the_guest": 0.67}, "atoms_within_3.6_Å_of_the_guest_xyz": "O -1.61 -0.73 0.75; O -1.20 1.24 -0.96; O 1.52 0.84 -1.10; O 1.34 -1.25 1.14; O -0.27 -0.02 -3.05; Si -1.50 0.98 -2.61; Si 2.72 1.67 -0.28; O 3.01 0.77 1.05; Hf -3.17 0.88 -0.13; O -1.47 -2.47 -1.73; Si 0.87 -2.80 1.66; Si 2.98 -0.78 1.41"}, "cell 3": {"from_its_crystal_eV": 5.72, "charge_correction_in_that_eV": 1.68, "film's_bonds_changed": {"made": {"Hf–O": 1}}, "neighbours_Å": "O 2.02, O 2.04, O 2.04, O 2.07, O 2.19", "guest's_Bader_charge_e": 1.61, "cell's_moment_μB": 1.0, "guest's_Hirshfeld_moment_μB": 0.81, "highest_filled_level": {"over_the_film's_valence_edge_eV": 0.68, "share_on_the_guest": 0.69}, "lowest_empty_level": {"over_the_film's_valence_edge_eV": 1.86, "share_on_the_guest": 0.72}, "atoms_within_3.6_Å_of_the_guest_xyz": "O -0.36 1.23 -1.56; O 0.70 -1.26 -1.45; O -1.61 -1.18 -0.46; O 1.06 1.67 0.61; O 0.39 -1.55 1.49; O -2.92 0.80 0.80; Si -3.09 -0.58 -0.01; Hf 0.06 3.13 -0.64; Hf -0.86 -2.54 -1.93; Si 2.69 1.68 0.98; Hf 0.19 0.32 -3.31; O 3.08 0.16 1.40; O 2.13 0.61 -2.59; Si 1.50 -2.78 1.61"}}}, "+4": {"mean_from_its_crystal_eV": {"r²SCAN": 7.13, "r²SCAN+rVV10": 7.05, "PBEsol": 7.3}, "mean_from_the_free_atom_eV": {"r²SCAN+rVV10": -1.51, "PBEsol": -2.16, "HSE06": -1.25, "DD-PBE0": -1.48}, "r²SCAN_lowest_sites": {"cell 1": {"charge_correction_in_that_eV": 2.5, "film's_bonds_changed": {"broken": {"Hf–O": 4, "Si–O": 1}, "made": {"Hf–O": 2, "Si–O": 1}}, "neighbours_Å": "O 1.84, O 1.93, O 2.11, O 2.12, O 2.16, O 2.17", "guest's_Bader_charge_e": 2.0, "cell's_moment_μB": 2.0, "guest's_Hirshfeld_moment_μB": 1.37, "highest_filled_level": {"over_the_film's_valence_edge_eV": 0.29, "share_on_the_guest": 0.64}, "lowest_empty_level": {"over_the_film's_valence_edge_eV": 1.38, "share_on_the_guest": 0.59}, "atoms_within_3.6_Å_of_the_guest_xyz": "O 0.55 1.18 1.31; O 1.67 -0.02 -0.97; O -0.68 1.31 -1.51; O 0.48 -1.58 1.33; O -1.80 -0.32 1.16; O 0.12 -1.71 -1.33; Si -1.08 -1.62 1.91; Si 1.41 -1.07 -2.32; O -2.09 2.20 0.59; Si -1.44 2.62 -0.84; Si -2.71 1.07 1.53; Hf 0.58 -3.33 -0.09; O 3.23 0.29 1.11; O -1.54 -2.99 1.08; O 2.17 2.67 -0.91; O 0.90 -0.02 -3.46"}, "cell 2": {"from_its_crystal_eV": 7.38, "charge_correction_in_that_eV": 2.28, "film's_bonds_changed": {"broken": {"Hf–O": 7}, "made": {"Hf–O": 5}}, "neighbours_Å": "O 1.86, O 2.03, O 2.04, O 2.11, O 2.14, O 2.20", "guest's_Bader_charge_e": 2.03, "cell's_moment_μB": 2.0, "guest's_Hirshfeld_moment_μB": 1.37, "highest_filled_level": {"over_the_film's_valence_edge_eV": -0.33, "share_on_the_guest": 0.61}, "lowest_empty_level": {"over_the_film's_valence_edge_eV": 0.94, "share_on_the_guest": 0.59}, "atoms_within_3.6_Å_of_the_guest_xyz": "O -1.02 -1.54 0.26; O 1.76 -1.00 -0.10; O 1.34 1.53 0.05; O -1.71 1.23 0.02; O 0.50 0.14 -2.07; O -0.57 0.51 2.07; Si -2.15 0.92 1.60; Hf 2.44 0.45 -1.40; Si 0.79 3.05 -0.17; Si -2.49 -1.86 1.00; O 0.03 2.88 -1.62; O -3.03 -0.42 1.56"}, "cell 3": {"from_its_crystal_eV": 7.49, "charge_correction_in_that_eV": 2.96, "film's_bonds_changed": {"made": {"Hf–O": 1}}, "neighbours_Å": "O 1.92, O 1.95, O 2.02, O 2.04, O 2.10", "guest's_Bader_charge_e": 1.99, "cell's_moment_μB": 2.0, "guest's_Hirshfeld_moment_μB": 1.49, "highest_filled_level": {"over_the_film's_valence_edge_eV": -0.4, "share_on_the_guest": 0.67}, "lowest_empty_level": {"over_the_film's_valence_edge_eV": 0.5, "share_on_the_guest": 0.66}, "atoms_within_3.6_Å_of_the_guest_xyz": "O -0.37 1.19 -1.46; O 0.68 -1.25 -1.32; O -1.60 -1.15 -0.46; O 0.99 1.67 0.63; O 0.39 -1.43 1.49; O -2.89 0.84 0.79; Si -3.10 -0.54 -0.01; Si 2.65 1.71 0.98; Hf 0.05 3.24 -0.64; Hf -0.89 -2.53 -1.97; Hf 0.17 0.36 -3.33; O 3.06 0.19 1.41; O 2.08 0.62 -2.58; Si 1.49 -2.71 1.62"}}}}, "doubts": ["Some of these results are doubtful; see the notes after them."], "notes_on_the_results": {"doubts": ["At charge +1, the cells' sites rank quite differently in PBEsol than in r²SCAN, so the mean there is probably too high, and its levels unsure."]}, "run_times": ["the guest's starting places, by geometry alone, 3 runs: 8 to 11 s each on 4 vCPUs (AMD EPYC 9755).", "relaxations with a learned potential, and not DFT, 36 runs (109 atoms): 3 to 19 s each on one shared H100.", "relaxations at each charge, in r²SCAN at the searches' cutoff, in our DFT code, 3 runs (109 atoms): 395 to 608 s each on one H100.", "relaxations at each charge, in r²SCAN at the searches' cutoff, in our DFT code, 20 runs (109 atoms): 863 to 4,006 s each on 4 vCPUs (AMD EPYC 9755).", "single points in r²SCAN, then r²SCAN+rVV10, then PBEsol, with the search for lower states, in our DFT code, 21 runs (108 to 109 atoms): 161 to 734 s each on 8 vCPUs (AMD EPYC, AMD EPYC 9755).", "single points in HSE06, then DD-PBE0, with the search for lower states, in our DFT code, 3 runs (108 atoms): 18 to 23 s each on one H200.", "relaxations of the film with the guest taken out, in r²SCAN at the searches' cutoff, in our DFT code, 4 runs (108 atoms): 345 to 899 s each on 4 vCPUs (AMD EPYC 9755).", "single points in r²SCAN, with the search for lower states, in our DFT code, 2 runs (108 atoms): 252 to 429 s each on 8 vCPUs (AMD EPYC 9755).", "single points in HSE06, then DD-PBE0, with the search for lower states, in our DFT code, 18 runs (109 atoms): 32 to 84 s each on one H100.", "the free atom in r²SCAN, in our DFT code (1 atoms): 30 s on 8 vCPUs (AMD EPYC).", "the free atom in r²SCAN+rVV10, in our DFT code (1 atoms): 38 s on 8 vCPUs (AMD EPYC).", "the free atom in PBEsol, in our DFT code (1 atoms): 22 s on 8 vCPUs (AMD EPYC).", "the free atom in HSE06, in our DFT code (1 atoms): 49 s on 8 vCPUs (AMD EPYC).", "the free atom in DD-PBE0, in our DFT code (1 atoms): 91 s on 8 vCPUs (AMD EPYC 9755).", "the guest's own crystal, relaxed in r²SCAN, in our DFT code (2 atoms): 19 s on 8 vCPUs (AMD EPYC).", "the guest's own crystal, relaxed in r²SCAN+rVV10, in our DFT code (2 atoms): 22 s on 8 vCPUs (AMD EPYC).", "the guest's own crystal, relaxed in PBEsol, in our DFT code (2 atoms): 13 s on 8 vCPUs (AMD EPYC)."]}